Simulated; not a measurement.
{"formula": "Y2Ir3CuAl4", "space_group": "P-4m2", "property": "plasma frequency and Fermi velocity", "method": {"name": "r²SCAN", "program": "The DFT code and BoltzTraP2 26.3.1", "known_error": "In our tests on 28 metals, its plasma frequencies missed the measured ones by 13% in the median and were mostly too high, most of all in the magnets Fe and FeSn, at 1.7 and 2.6 times the measured."}, "notes": ["BoltzTraP2 interpolated the bands from 288 irreducible k-points. The sums over the Fermi surface are at 300 K, without spin–orbit coupling. The plasma frequency is Drude's, unscreened. All electrons are taken to have one mean free path λ, which isn't calculated. Correlations that make electrons heavier are left out."], "structure": {"cell": {"a": 4.075, "c": 10.619}, "sites": [["Y", "2g", 0, 0.5, 0.2498], ["Ir", "1a", 0, 0, 0], ["Ir", "2g", 0, 0.5, 0.6395], ["Cu", "1b", 0.5, 0.5, 0], ["Al", "1c", 0.5, 0.5, 0.5], ["Al", "1d", 0, 0, 0.5], ["Al", "2g", 0, 0.5, 0.8737]], "relaxed_in": "r²SCAN", "starting_structure": "a calculated one from the Alexandria database"}, "values": {"plasma_frequency_eV": 4.4, "rms_fermi_velocity_1e5_m_per_s": 4.76, "resistivity_times_mean_free_path_1e-16_ohm_m2": 12.7, "lowest_plasma_frequency_eV": 3.15, "highest_plasma_frequency_eV": 4.91, "resistivity_times_mean_free_path_along_best_axis_1e-16_ohm_m2": 10.3, "resistivity_times_mean_free_path_along_worst_axis_1e-16_ohm_m2": 23.9}, "ground_state": {"method": "r²SCAN", "program": "dft", "energy_above_hull_meV_per_atom": 70, "magnetic_order": "none"}, "notes_on_the_results": {"notes": ["The plasma frequency is 4.91 eV in the ab plane and 3.15 along c, with a root mean square of 4.40. On their own k-mesh, these sums have 0.58 states per eV and atom at the Fermi level.", "The resistivity times λ is 10.3 × 10⁻¹⁶ Ω m² in the ab plane and 23.9 along c, with a harmonic mean of 12.7."]}, "run_times": {"this_property": ["r²SCAN single point with band energies (10 atoms, 256 k-points, bands at 50 k-points): 15 s on 4 vCPUs (AMD EPYC).", "r²SCAN single point with band energies, 4 runs (10 atoms, 256 k-points): from 11 s (bands at 126 k-points) to 20 s (bands at 320 k-points) on 16 vCPUs, summing to 62 s.", "BoltzTraP2, band interpolation and Boltzmann transport, 3 runs (10 atoms, 9 bands): from 5 s (50 irreducible k-points) to 5 s (288 irreducible k-points) on 4 vCPUs (AMD EPYC), summing to 15 s.", "Together these used 19 vCPU-minutes."]}}